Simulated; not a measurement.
{"fragment": "CH2OH", "formula": "CH3O", "covered_by": "(Cp)*, 3 in the cell, or 1.9 a nm²", "abbreviations": {"Cp": "cyclopentadienyl, C5H5"}, "face": "Ir(111)", "about": "Part of a network of reactions for the thermal atomic layer deposition of Ir on itself. The slab was cut from the crystal at rev-vdW-DF2's lattice (a = 3.859 Å), and is 11.1 Å thick, with its lowest 67% of atoms held. In rev-vdW-DF2's tests of this slab with Cl, CO and an adatom, a finer k-mesh than the energies' moved an energy of adsorption by up to 0.02 eV (1.0%), a wider cell (where the site was the same) by 0.05 eV (2.3%), and more held layers by 0.06 eV (2.9%), where the percentages are of those energies' mean size.", "method": "Plane-wave PAW DFT in our DFT code. rev-vdW-DF2 made the structures and vibrations, from starts that learned potentials proposed, and r²SCAN+rVV10, optB88-vdW and RPBE are single points on those structures. optB88-vdW is close kin to rev-vdW-DF2, so their agreement shows little. RPBE has no dispersion, so it binds large fragments too weakly, to the slab and to each other. A star marks what is adsorbed. Energies are electronic, with no zero-point energy unless they say so. PET-MAD ran with D3 dispersion. The slab is Ir150, with its lowest 100 atoms held, in a cell of 1.61 nm² by 27.5 Å, with a dipole correction. Its k-mesh is 2×2 shifted for structures and 3×3 shifted for energies, which are extrapolated from a Gaussian smearing of 0.2 eV. Each energy had a search for lower electronic states. rev-vdW-DF2's also tested for a magnet, and the other methods have spin only where it found one. In a bond or a structure the slab's atoms are marked (s) and the layer's (l), and z is from the slab's highest atom under the layer alone. Atoms count as bonded within 1.22 times the sum of their covalent radii plus 0.1 Å, and hollows of different stacking aren't told apart. Wavenumbers are with the slab held still, so by the reduced mass the stretch of a bond to one of its atoms is too low, by up to about half where that atom is much the lighter. The layer is held still too, so the stretch of a heavy atom's bond to one of its light atoms can be several times too low. The layer's copies are spectators, and whatever the equation names is added to them. Every structure has that same count, which stay whole on the slab but are arranged anew, and its energy is taken against the layer alone, as its own search arranged it, which needn't be the lowest way. What is added can squeeze the spectators into the rest of a small cell, which can cost more than on a wide face at this coverage. Only a metal atom that is added, bare or in a complex, may bond to spectators, and not if one of its ligands is their like. Any other bond to one counts as another species, and so as another step. Whether such a layer would form, or last at a process's temperature, isn't tested here.", "the_layer_alone_in_rev-vdW-DF2": {"copies_by_their_bonds": {"C to 1 Ir (×5)": 3}}, "known_errors": ["Against 9 binding energies of H, O and small molecules on Ru, Rh and Ir, derived from measurements, the mean absolute error was 0.33 eV (29% of the mean size) in rev-vdW-DF2, 0.49 (43%) in r²SCAN+rVV10, 0.33 (29%) in optB88-vdW and 0.29 (25%) in RPBE. In rev-vdW-DF2, all of them were too strong. RPBE's error is mostly that of NH₃ and two alkanes, which it binds too weakly or not at all. In rev-vdW-DF2, 7 differences between them of over 0.2 eV (0.61 on average) were 25% off, and 100% had the right sign. So rev-vdW-DF2 missed our pass mark (0.2 eV and 25%, with differences under 50% off and 85% right in sign). Trends between faces are barely tested. No measured case had a halogen, a precursor or a large ligand, or was on Mo or a compound.", "That check is of clean faces. Among spectators only two values were checked, water's binding among O on Ru and CO's barrier to burning among O on Rh (with 0.44 of a layer, against the measured 0.5), and the mean absolute error was 0.18 eV (20% of the mean size) in rev-vdW-DF2, 0.33 (37%) in r²SCAN+rVV10, 0.18 (21%) in optB88-vdW and 0.27 (30%) in RPBE. These are too few for a pass.", "A lower arrangement may exist. A fragment that is no step's reactant has seldom had such a start.", "Of 161 random states and tops on covered faces, a search twice as long from another seed found one lower by over 0.1 eV for 29 (18%), by 1.12 eV at most, and only a higher one for 25. It found one for 1 of the 2 that had none.", "In 14 random cases with no spin in the narrower cells, VASP's r²SCAN+rVV10 gave the saddles' heights over their two ends within 0.008 eV of this program's on average (1.0% of their mean size), and 0.04 eV at worst."], "search": "The learned potential PET-MAD relaxed 73 starts, and then 32 changes to the lowest. Some were set aside, as a spectator broke up (5 starts); it bonded to a spectator (3 starts); it broke up (1 start). Another learned potential relaxed the lowest again. DFT relaxed 4 of the proposed structures.", "reaction": "CH4(g) + H2O(g) → CH2OH* + 1.5 H2(g)", "its_energy_eV": {"covered": {"rev-vdW-DF2": 0.91, "r²SCAN+rVV10": 0.87, "optB88-vdW": 0.87, "RPBE": 1.87, "range": "1.00 eV, 88% of their mean size (0.04 eV without RPBE)", "signs": "agree"}, "clean": {"rev-vdW-DF2": 0.74, "r²SCAN+rVV10": 0.68, "optB88-vdW": 0.73, "RPBE": 1.61}}, "rise_from_the_clean_face_eV": {"rev-vdW-DF2": 0.16, "r²SCAN+rVV10": 0.19, "optB88-vdW": 0.14, "RPBE": 0.25, "range": "0.11 eV, 59% of their mean size (0.05 eV without RPBE)", "signs": "agree"}, "in_rev-vdW-DF2": {"bonded": "C to 1 Ir; O to 1 Ir", "bonded_on_the_clean_face": "C to 1 Ir; O to 1 Ir", "bonds_to_the_slab_Å": {"C1–Ir(s)": [2.08], "O4–Ir(s)": [2.35]}, "own_bonds_Å": {"C1–H2": 1.1, "C1–H3": 1.1, "C1–O4": 1.48, "O4–H5": 0.99}, "bader_charge_e": -0.14, "bader_charges_e": {"C1": 0.27, "H2": 0.03, "H3": 0.02, "O4": -1.0, "H5": 0.54}, "work_function_eV": {"the_layer_alone": 4.04, "with_it": 3.96}, "wavenumbers_cm-1": "123 134 169 292 543 612 716 802 1060 1156 1284 1391 2945 3016 3397", "to_the_nearest_spectators_Å": ["O4–H(l) 2.98", "H2–H(l) 3.45", "H3–H(l) 3.75"], "structure_Å": "C1 0.00 0.00 1.96; H2 -0.78 -0.64 2.39; H3 0.93 -0.07 2.54; O4 -0.53 1.37 2.07; H5 0.26 1.97 2.04; Ir(s) 0.33 -0.48 -0.04; Ir(s) -1.03 1.85 -0.17; H(l) -3.03 2.97 2.41; H(l) -1.61 -3.99 2.40; H(l) 4.67 0.18 2.48"}, "notes": ["Some of the clean face's values are from a cell of another width."], "run_times": ["a search for a fragment's layers with the learned potential PET-MAD (230 atoms): 4,885 s on 16 vCPUs (AMD EPYC).", "anneals by molecular dynamics, and relaxations with a learned potential, and not DFT (180 atoms): 146 s on one shared H100.", "relaxations with a learned potential, and not DFT, 2 runs (180 to 185 atoms): 1 to 2 s each on one shared H100.", "rev-vdW-DF2 relaxation of a slab in our DFT code, 8 runs (180 to 185 atoms): 257 to 742 s each on 16 vCPUs (AMD EPYC, Intel Xeon).", "a run of our DFT code that needed more memory, 4 runs (180 to 185 atoms): 338 to 768 s each on 16 vCPUs (AMD EPYC, Intel Xeon).", "rev-vdW-DF2 single point on a slab in our DFT code, with a search for lower electronic states, 4 runs (180 to 185 atoms): 645 to 957 s each on 32 vCPUs (AMD EPYC, Intel Xeon).", "a search for a fragment's poses with the learned potential PET-MAD (155 atoms): 432 s on 16 vCPUs (Intel Xeon).", "a search for a fragment's poses among spectators with the learned potential PET-MAD (185 atoms): 692 s on 16 vCPUs (Intel Xeon).", "r²SCAN+rVV10 single point on a slab in our DFT code, with a search for lower electronic states, 2 runs (180 to 185 atoms): 1,218 to 1,409 s each on 16 vCPUs (Intel Xeon).", "optB88-vdW single point on a slab in our DFT code, with a search for lower electronic states, 2 runs (180 to 185 atoms): 298 to 444 s each on 16 vCPUs (AMD EPYC, Intel Xeon).", "RPBE single point on a slab in our DFT code, with a search for lower electronic states, 2 runs (180 to 185 atoms): 217 to 559 s each on 16 vCPUs (AMD EPYC, Intel Xeon).", "rev-vdW-DF2 single point on a slab in our DFT code, with a search for lower electronic states (180 atoms): 213 s on 16 vCPUs (Intel Xeon).", "rev-vdW-DF2 force constants of an adsorbate by finite differences in our DFT code (185 atoms): 4,149 s on 16 vCPUs (Intel Xeon)."]}